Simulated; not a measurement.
{"formula": "Ca2Mg(BO3)2", "space_group": "C2/m", "property": "relaxed structure and formation energy", "method": {"name": "r²SCAN", "program": "dft", "known_error": "On oxides and halides in our tests, it missed measured formation enthalpies by 0.07 eV per atom and volumes by 1% on average. Its competing phases and elements may have used any of our builds. Put on one zero, their energies agreed within 0.13 meV per atom in nine of ten, but about one magnetic run in fifty ended in another state."}, "notes": ["A learned potential took the relaxation's first steps, and DFT finished it. No distortion of lower symmetry was looked for, except any that an order of spins or orbitals brings, so the crystal may be unstable against one.", "The hull is built from a list of measured and predicted phases of these elements, in the same method. Most of those were relaxed by a learned potential and then loosely by DFT, which in a few left the potential's cell as it was.", "A label such as O1 counts that element's sites, in the structure's order.", "The formation energy is relative to fcc Ca, hcp Mg, α-rhombohedral B and O₂ molecules.", "Our list of phases has no other structure of this formula, so none was compared.", "The gap in r²SCAN is typically 20 to 30% too narrow, by our tests."], "values": {"formation_energy_eV_per_atom": -3.051, "energy_above_hull_meV_per_atom": 7, "cohesive_energy_eV_per_atom": 6.26, "band_gap_eV": 5.06, "gap_is_direct": false, "least_direct_gap_eV": 5.09, "density_g_per_cm3": 3.24, "volume_Å3_per_atom": 10.33, "magnetic_order": "none", "dimensions_of_bonding": 3, "is_polar": false, "nearest_neighbours_Å": {"B–O": 1.36, "Mg–O": 2.06, "Ca–O": 2.44}, "neighbours": {"Ca": "9 O at 2.44 to 2.71 Å", "Mg": "6 O (4 at 2.06 and 2 at 2.08 Å) [MgO₆ octahedron, angles 82 to 98°]", "B": "3 O (1 at 1.36 and 2 at 1.38 Å)", "O1": "1 B at 1.36 Å, 1 Mg at 2.08 Å and 3 Ca (1 at 2.48 and 2 at 2.71 Å)", "O2": "1 B at 1.38 Å, 1 Mg at 2.06 Å and 3 Ca (1 at 2.44, 1 at 2.46 and 1 at 2.60 Å)"}, "shortest_distances_of_other_pairs_Å": {"Ca–B": 2.84, "Ca–Mg": 3.14, "Ca–Ca": 3.16}, "lowest_mixture_of_other_formulas": [{"formula": "Ca3(BO3)2", "space_group": "R-3c", "share_of_atoms": 0.667, "formation_energy_eV_per_atom": -3.146, "structure_is_from": "the Materials Project"}, {"formula": "Mg3(BO3)2", "space_group": "Pnnm", "share_of_atoms": 0.333, "formation_energy_eV_per_atom": -2.884, "structure_is_from": "the Materials Project"}], "energy_above_that_mixture_meV_per_atom": 7}, "structure": {"cell": {"a": 8.684, "b": 5.056, "c": 5.887, "beta": 118.44}, "sites": [["Ca", "4i", 0.2046, 0, 0.6808], ["Mg", "2a", 0, 0, 0], ["B", "4i", 0.4467, 0, 0.24], ["O", "4i", 0.2696, 0, 0.1384], ["O", "8j", 0.0401, 0.2663, 0.2872]], "relaxed_in": "r²SCAN", "before_relaxation": {"source": "a calculated one, made by putting other elements into a structure from the Materials Project or the Crystallography Open Database and relaxing it with the learned potential PET-OMat", "space_group": "C2/m", "cell": {"a": 8.775, "b": 5.093, "c": 5.992, "beta": 118.7}, "sites": [["Ca", "4i", 0.2054, 0, 0.684], ["Mg", "2a", 0, 0, 0], ["B", "4i", 0.4477, 0, 0.2397], ["O", "4i", 0.2706, 0, 0.136], ["O", "8j", 0.0416, 0.2662, 0.2875]]}}, "notes_on_the_results": {"notes": ["Through its 9 O, Ca shares faces with 1 Ca and 1 Mg, edges with 4 Ca, 3 Mg and 3 B, and corners with 6 Ca and 3 B. Through its 6 O, Mg shares faces with 2 Ca, edges with 6 Ca, and corners with 6 B. Through its 3 O, B shares edges with 3 Ca, and corners with 3 Ca and 3 Mg.", "The relaxed crystal is itself among the listed phases, one from OQMD.", "No moments survive from a start with parallel spins.", "The band gap is indirect, from a point near k = (0.07, 0, −0.35) to Γ. The least direct gap lies at Γ. Here k is in the reciprocal axes of the conventional cell."]}, "run_times": {"relaxation_and_ground_state": ["The learned potential PET-MAD, first guess at the structure, which DFT may not use (11 atoms): 16 s on 4 vCPUs (Intel Xeon).", "r²SCAN single point, 2 runs (11 atoms): 13 s (84 k-points, spin-polarised) and 16 s (360 k-points) on 4 vCPUs (AMD EPYC).", "r²SCAN relaxation (11 atoms, 84 k-points, 5 steps): 13 s on 4 vCPUs (AMD EPYC).", "r²SCAN single point with band energies, 2 runs (11 atoms, 84 k-points): 8 s (bands at 22 k-points) and 17 s (bands at 149 k-points) on 4 vCPUs (AMD EPYC).", "Together these used 5.5 vCPU-minutes."]}}